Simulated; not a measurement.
{"formula": "Sr3Au4Bi4", "space_group": "Immm", "property": "optical response and colour of a metal", "method": {"name": "r²SCAN+rVV10", "program": "dft", "known_error": "In our tests on 21 metals, its reflectance near 633 nm missed the measured one by 4 percentage points in the median, but by 19 to 28 in copper, TiN and AuAl₂, and in an earlier test by 38 in VN."}, "notes": ["The spectrum is that of independent particles, without local fields or spin–orbit coupling. The free electrons' damping isn't calculated, but taken as 0.1 eV. The transitions between bands are smeared by 0.1 eV, and their lifetimes, which would smooth peaks and dips, are left out.", "A reflectance is a flat surface's at normal incidence, and the colour is that of its mirror reflection in daylight. They and ε are means over polarisations. The film is free-standing and has that mean ε, and the sunlight is AM1.5G. The sphere is far smaller than the wavelength, and a value for a range is a mean over photon energy. The dip is the lowest clear local minimum from 390 to 750 nm, and its place is only rough.", "r²SCAN+rVV10 puts the filled d bands of Au too high, so any transitions from them begin too low, in a true metal by some tenths of an eV.", "The lowest plasmon is taken as the first energy at which ε₁ rises through zero with an ε₂ under 2, or under 5 if that zero is sharp. The strongest peak of energy loss can lie far higher. Over 8 eV ε₁ often grazes zero, so the plasmon can be many eV wide, and another zero could have counted. Its energy hasn't been tested against measurement."], "structure": {"cell": {"a": 4.541, "b": 4.74, "c": 29.674}, "sites": [["Sr", "2a", 0, 0, 0], ["Sr", "4j", 0.5, 0, 0.358], ["Au", "4i", 0, 0, 0.4554], ["Au", "4j", 0.5, 0, 0.1866], ["Bi", "4i", 0, 0, 0.2507], ["Bi", "4j", 0.5, 0, 0.0946]], "relaxed_in": "r²SCAN+rVV10", "starting_structure": "a calculated one from the Alexandria database"}, "values": {"unscreened_plasma_energy_of_free_electrons_eV": 3.37, "least_unscreened_plasma_energy_over_polarisations_eV": 1.57, "polarisation_of_plasmon_and_onset": "along b", "lowest_plasmon_eV": 11.26, "interband_onset_eV": null, "reflectance_percent": {"450 nm": 46, "550 nm": 46, "633 nm": 44, "650 nm": 44}, "permittivity_at_633_nm": {"ε1": 6.0, "ε2": 17}, "dip_in_reflectance": {"wavelength_nm": 630, "reflectance_percent": 44}, "interband_ε2": {"0.5 eV": 22, "0.75 eV": 30, "1 eV": 24, "1.25 eV": 17, "1.5 eV": 16, "2 eV": 18, "3 eV": 14, "5 eV": 6.4}, "colour_CIELAB": {"L*": 73, "a*": 0, "b*": -1, "C*": 1}, "sunlight_absorbed_by_an_opaque_piece_percent": 49, "daylight_through_a_10_nm_film_percent": 27, "width_of_hyperbolic_range_eV": 0.0, "absorption_of_a_small_sphere_in_water_um2_per_um3": {"400 to 700 nm": 15, "700 to 1350 nm": 7.8}, "mean_interband_ε2_from_800_to_2500_nm": 22}, "ground_state": {"method": "r²SCAN+rVV10", "program": "dft", "energy_above_hull_meV_per_atom": 70, "magnetic_order": "none"}, "notes_on_the_results": {"notes": ["The free electrons' plasma energy is 3.37 eV (3.5 along a, 4.4 along b and 1.6 along c). The plasmon is given for light polarised along b, where the crystal conducts best. That polarisation's ε₁ first rises through zero at 1.08 eV, but with an ε₂ of 21 that is too damped to count as a plasmon. The lowest zero that is sharp, or has little loss, is the plasmon at 11.26 eV.", "Up to 8 eV, the mean ε₂ of the transitions between bands has local peaks of 30 at 0.8 eV and 19 at 2.1 eV. For light polarised along b, the ε₂ of the transitions between bands is already over 1 at 0.3 eV, the lowest energy that is looked at, so no onset is given. A clear window, in which it stays under 1 just above the plasmon, is looked for only where the plasmon lies under 5 eV.", "At 633 nm, by axis, ε is 1.8 + 5.7i along a, 4.3 + 18i along b and 12 + 28i along c. Depending on the polarisation, it reflects 28% along a, 48% along b and 55% along c, a contrast of 27 points.", "The absorption of a small sphere of it in water has no strong, clear peak between 0.5 and 5 eV, but rises to 78 μm² per μm³ by 5 eV. The sphere's plasmon needs ε₁ near −3.5 and a small ε₂.", "From 2.12 eV to 4.10 eV, ε₁ is negative for one polarisation and positive for another, and that is the widest of several such stretches. But to count as hyperbolic it has to be larger in size than ε₂ in both, and no such range is 0.05 eV wide. Within that stretch it comes nearest at 3.88 eV, where ε is 3.4 + 8.9i along a, −3.5 + 8.5i along b and −2.6 + 7.7i along c."]}, "run_times": {"this_property": ["r²SCAN+rVV10 single point with independent-particle optics (11 atoms, 200 k-points, 186 bands, k·p interpolation between the k-points): 61 s on 16 vCPUs (AMD EPYC)."]}}